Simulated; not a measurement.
{"series": "On α-AlF₃(01-12) with one added AlF₃ unit, one Al atom takes one OH after another", "what_changes": "their number", "about": "These values are gathered from the members' own records, and the series may have further members that aren't given here. A pair of members is compared in the methods that have both. The methods disagree on it if two put it in opposite orders, each by more than any stated margin, and it's otherwise too close to tell if one is within that margin. Signs are counted likewise. A percentage is null where the mean size is within the margin. Agreement between methods doesn't show that they're right.", "quantities": [{"quantity": "the energy to take up the last ligand from its acid, in eV", "methods_and_checks": ["A model of a step in thermal atomic layer etching. Materials and reagents are varied systematically, so this pair needn't be a known or workable etch. Each value is the energy of its equation's right side less the left, so a large positive one is a very unfavourable step. What isn't in square brackets is a gas. Each gas is the one written molecule, though some would condense or form dimers, as those of Al and Ga do strongly. Plane-wave PAW DFT, with no zero-point terms. Learned potentials proposed the structures, r²SCAN+rVV10 converged them, and any other method is a single point on those. RPBE has no dispersion term, so can put a state that dispersion binds, as it does a large adsorbed molecule, far too high. This sort missed our check against the temperatures at which chlorosilanes and TiCl₄ begin to etch fluoride powders, which tests only an order. Over 17 cases, the energy of an atom's whole removal from one flat face in r²SCAN+rVV10 put 28 of 38 like pairs (74%) in the measured order, where the mark was 75% and chance gives 50%. Those cases rest on seven slabs, and no other ligand or sort of surface was tested. With two or more ligands on the atom, one search alone can miss a far lower form. "], "members": [{"member": "1", "note": "[surface] + H₂O → [Al with 1 OH] + HF. With 1 OH, the Al atom has moved 3.4 Å from its site.", "r²SCAN+rVV10": -0.02, "HSE06-D3(BJ)": -0.04, "rev-vdW-DF2": -0.05, "RPBE": 0.09, "ωB97M-V": -0.06}, {"member": "2", "note": "[Al with 1 OH] + H₂O → [Al with 2 OH] + HF. With 1 OH, the Al atom has moved 3.4 Å from its site. With 2 OH, the Al atom has moved 3.5 Å from its site.", "r²SCAN+rVV10": 0.16, "HSE06-D3(BJ)": 0.11, "rev-vdW-DF2": 0.13, "RPBE": 0.24, "ωB97M-V": 0.12}, {"member": "3", "note": "[Al with 2 OH] + H₂O → [Al with 3 OH] + HF. With 2 OH, the Al atom has moved 3.5 Å from its site. On the surface AlH₃O₃F is held as an anion, with a Bader charge of -0.8. Its own record lists a doubt.", "r²SCAN+rVV10": 0.17, "HSE06-D3(BJ)": 0.1, "rev-vdW-DF2": 0.07, "RPBE": 0.16, "ωB97M-V": 0.17}], "agreement": {"margin": 0.03, "all methods but RPBE": {"on_each_member's_sign": {"agree": 2, "disagree": 0, "too_close_to_tell": 1}, "on_each_pair's_order": {"agree": 2, "disagree": 1}}, "all methods": {"on_each_member's_sign": {"agree": 2, "disagree": 1}, "on_each_pair's_order": {"agree": 2, "disagree": 1}}, "HSE06-D3(BJ) against r²SCAN+rVV10": {"on_each_member's_sign": {"agree": 2, "disagree": 0, "too_close_to_tell": 1}, "on_each_pair's_order": {"agree": 2, "disagree": 0, "too_close_to_tell": 1}, "mean_difference": -0.0467, "mean_absolute_difference_as_percent_of_the_mean_size": 40.0, "mean_absolute_difference_in_changes_between_members_as_percent_of_their_mean_size": 26.3}, "rev-vdW-DF2 against r²SCAN+rVV10": {"on_each_member's_sign": {"agree": 2, "disagree": 0, "too_close_to_tell": 1}, "on_each_pair's_order": {"agree": 2, "disagree": 0, "too_close_to_tell": 1}, "mean_difference": -0.0533, "mean_absolute_difference_as_percent_of_the_mean_size": 45.7, "mean_absolute_difference_in_changes_between_members_as_percent_of_their_mean_size": 36.8}, "ωB97M-V against r²SCAN+rVV10": {"on_each_member's_sign": {"agree": 2, "disagree": 0, "too_close_to_tell": 1}, "on_each_pair's_order": {"agree": 2, "disagree": 0, "too_close_to_tell": 1}, "mean_difference": -0.0267, "mean_absolute_difference_as_percent_of_the_mean_size": 22.9, "mean_absolute_difference_in_changes_between_members_as_percent_of_their_mean_size": 21.1}, "RPBE against r²SCAN+rVV10": {"on_each_member's_sign": {"agree": 2, "disagree": 0, "too_close_to_tell": 1}, "on_each_pair's_order": {"agree": 2, "disagree": 0, "too_close_to_tell": 1}, "mean_difference": 0.06, "mean_absolute_difference_as_percent_of_the_mean_size": 57.1, "mean_absolute_difference_in_changes_between_members_as_percent_of_their_mean_size": 63.2}}}, {"quantity": "the energy for the atom to leave with its ligands, in eV", "methods_and_checks": ["A model of a step in thermal atomic layer etching. Materials and reagents are varied systematically, so this pair needn't be a known or workable etch. Each value is the energy of its equation's right side less the left, so a large positive one is a very unfavourable step. What isn't in square brackets is a gas. Each gas is the one written molecule, though some would condense or form dimers, as those of Al and Ga do strongly. Plane-wave PAW DFT, with no zero-point terms. Learned potentials proposed the structures, r²SCAN+rVV10 converged them, and any other method is a single point on those. RPBE has no dispersion term, so can put a state that dispersion binds, as it does a large adsorbed molecule, far too high. This sort missed our check against the temperatures at which chlorosilanes and TiCl₄ begin to etch fluoride powders, which tests only an order. Over 17 cases, the energy of an atom's whole removal from one flat face in r²SCAN+rVV10 put 28 of 38 like pairs (74%) in the measured order, where the mark was 75% and chance gives 50%. Those cases rest on seven slabs, and no other ligand or sort of surface was tested. With two or more ligands on the atom, one search alone can miss a far lower form. "], "members": [{"member": "1", "note": "[Al with 1 OH] → [vacancy] + AlF₂(OH). With 1 OH, the Al atom has moved 3.4 Å from its site.", "r²SCAN+rVV10": 3.98, "HSE06-D3(BJ)": 3.65, "rev-vdW-DF2": 3.34, "RPBE": 2.18, "ωB97M-V": 3.82}, {"member": "2", "note": "[Al with 2 OH] → [vacancy] + AlF(OH)₂. With 2 OH, the Al atom has moved 3.5 Å from its site.", "r²SCAN+rVV10": 4.31, "HSE06-D3(BJ)": 4.01, "rev-vdW-DF2": 3.68, "RPBE": 2.43, "ωB97M-V": 4.16}, {"member": "3", "note": "[Al with 3 OH] → [vacancy] + Al(OH)₃. On the surface AlH₃O₃F is held as an anion, with a Bader charge of -0.8. Its own record lists a doubt.", "r²SCAN+rVV10": 4.65, "HSE06-D3(BJ)": 4.4, "rev-vdW-DF2": 4.1, "RPBE": 2.79, "ωB97M-V": 4.49}], "agreement": {"margin": 0.03, "all methods but RPBE": {"on_each_member's_sign": {"agree": 3, "disagree": 0}, "on_each_pair's_order": {"agree": 3, "disagree": 0}}, "all methods": {"on_each_member's_sign": {"agree": 3, "disagree": 0}, "on_each_pair's_order": {"agree": 3, "disagree": 0}}, "HSE06-D3(BJ) against r²SCAN+rVV10": {"on_each_member's_sign": {"agree": 3, "disagree": 0}, "on_each_pair's_order": {"agree": 3, "disagree": 0}, "mean_difference": -0.293, "mean_absolute_difference_as_percent_of_the_mean_size": 6.8, "mean_absolute_difference_in_changes_between_members_as_percent_of_their_mean_size": 11.9}, "rev-vdW-DF2 against r²SCAN+rVV10": {"on_each_member's_sign": {"agree": 3, "disagree": 0}, "on_each_pair's_order": {"agree": 3, "disagree": 0}, "mean_difference": -0.607, "mean_absolute_difference_as_percent_of_the_mean_size": 14.1, "mean_absolute_difference_in_changes_between_members_as_percent_of_their_mean_size": 13.4}, "ωB97M-V against r²SCAN+rVV10": {"on_each_member's_sign": {"agree": 3, "disagree": 0}, "on_each_pair's_order": {"agree": 3, "disagree": 0}, "mean_difference": -0.157, "mean_absolute_difference_as_percent_of_the_mean_size": 3.6, "mean_absolute_difference_in_changes_between_members_as_percent_of_their_mean_size": 1.5}, "RPBE against r²SCAN+rVV10": {"on_each_member's_sign": {"agree": 3, "disagree": 0}, "on_each_pair's_order": {"agree": 3, "disagree": 0}, "mean_difference": -1.85, "mean_absolute_difference_as_percent_of_the_mean_size": 42.8, "mean_absolute_difference_in_changes_between_members_as_percent_of_their_mean_size": 11.9}}}, {"quantity": "the energy of the whole removal from this site, in eV", "methods_and_checks": ["A model of a step in thermal atomic layer etching. Materials and reagents are varied systematically, so this pair needn't be a known or workable etch. Each value is the energy of its equation's right side less the left, so a large positive one is a very unfavourable step. What isn't in square brackets is a gas. Each gas is the one written molecule, though some would condense or form dimers, as those of Al and Ga do strongly. Plane-wave PAW DFT, with no zero-point terms. Learned potentials proposed the structures, r²SCAN+rVV10 converged them, and any other method is a single point on those. RPBE has no dispersion term, so can put a state that dispersion binds, as it does a large adsorbed molecule, far too high. This sort missed our check against the temperatures at which chlorosilanes and TiCl₄ begin to etch fluoride powders, which tests only an order. Over 17 cases, the energy of an atom's whole removal from one flat face in r²SCAN+rVV10 put 28 of 38 like pairs (74%) in the measured order, where the mark was 75% and chance gives 50%. Those cases rest on seven slabs, and no other ligand or sort of surface was tested. With two or more ligands on the atom, one search alone can miss a far lower form. "], "members": [{"member": "1", "note": "[surface] + H₂O → [vacancy] + AlF₂(OH) + HF.", "r²SCAN+rVV10": 3.96, "HSE06-D3(BJ)": 3.62, "rev-vdW-DF2": 3.29, "RPBE": 2.27, "ωB97M-V": 3.75}, {"member": "2", "note": "[surface] + 2 H₂O → [vacancy] + AlF(OH)₂ + 2 HF.", "r²SCAN+rVV10": 4.45, "HSE06-D3(BJ)": 4.08, "rev-vdW-DF2": 3.76, "RPBE": 2.77, "ωB97M-V": 4.22}, {"member": "3", "note": "[surface] + 3 H₂O → [vacancy] + Al(OH)₃ + 3 HF. Its own record lists a doubt.", "r²SCAN+rVV10": 4.96, "HSE06-D3(BJ)": 4.57, "rev-vdW-DF2": 4.26, "RPBE": 3.29, "ωB97M-V": 4.72}], "agreement": {"margin": 0.03, "all methods but RPBE": {"on_each_member's_sign": {"agree": 3, "disagree": 0}, "on_each_pair's_order": {"agree": 3, "disagree": 0}}, "all methods": {"on_each_member's_sign": {"agree": 3, "disagree": 0}, "on_each_pair's_order": {"agree": 3, "disagree": 0}}, "HSE06-D3(BJ) against r²SCAN+rVV10": {"on_each_member's_sign": {"agree": 3, "disagree": 0}, "on_each_pair's_order": {"agree": 3, "disagree": 0}, "mean_difference": -0.367, "mean_absolute_difference_as_percent_of_the_mean_size": 8.2, "mean_absolute_difference_in_changes_between_members_as_percent_of_their_mean_size": 5.0}, "rev-vdW-DF2 against r²SCAN+rVV10": {"on_each_member's_sign": {"agree": 3, "disagree": 0}, "on_each_pair's_order": {"agree": 3, "disagree": 0}, "mean_difference": -0.687, "mean_absolute_difference_as_percent_of_the_mean_size": 15.4, "mean_absolute_difference_in_changes_between_members_as_percent_of_their_mean_size": 3.0}, "ωB97M-V against r²SCAN+rVV10": {"on_each_member's_sign": {"agree": 3, "disagree": 0}, "on_each_pair's_order": {"agree": 3, "disagree": 0}, "mean_difference": -0.227, "mean_absolute_difference_as_percent_of_the_mean_size": 5.1, "mean_absolute_difference_in_changes_between_members_as_percent_of_their_mean_size": 3.0}, "RPBE against r²SCAN+rVV10": {"on_each_member's_sign": {"agree": 3, "disagree": 0}, "on_each_pair's_order": {"agree": 3, "disagree": 0}, "mean_difference": -1.68, "mean_absolute_difference_as_percent_of_the_mean_size": 37.7, "mean_absolute_difference_in_changes_between_members_as_percent_of_their_mean_size": 2.0}}}, {"quantity": "the energy of the whole removal from the bulk crystal, in eV", "methods_and_checks": ["A model of a step in thermal atomic layer etching. Materials and reagents are varied systematically, so this pair needn't be a known or workable etch. Each value is the energy of its equation's right side less the left, so a large positive one is a very unfavourable step. What isn't in square brackets is a gas. Each gas is the one written molecule, though some would condense or form dimers, as those of Al and Ga do strongly. Plane-wave PAW DFT, with no zero-point terms. Learned potentials proposed the structures, r²SCAN+rVV10 converged them, and any other method is a single point on those. RPBE has no dispersion term, so can put a state that dispersion binds, as it does a large adsorbed molecule, far too high. This sort missed our check against the temperatures at which chlorosilanes and TiCl₄ begin to etch fluoride powders, which tests only an order. Over 17 cases, the energy of an atom's whole removal from one flat face in r²SCAN+rVV10 put 28 of 38 like pairs (74%) in the measured order, where the mark was 75% and chance gives 50%. Those cases rest on seven slabs, and no other ligand or sort of surface was tested. With two or more ligands on the atom, one search alone can miss a far lower form. "], "members": [{"member": "1", "note": "[Al's share of the crystal] + H₂O → AlF₂(OH) + HF.", "r²SCAN+rVV10": 3.88, "HSE06-D3(BJ)": 3.56, "rev-vdW-DF2": 3.27, "RPBE": 2.27, "ωB97M-V": 3.69}, {"member": "2", "note": "[Al's share of the crystal] + 2 H₂O → AlF(OH)₂ + 2 HF.", "r²SCAN+rVV10": 4.37, "HSE06-D3(BJ)": 4.03, "rev-vdW-DF2": 3.74, "RPBE": 2.76, "ωB97M-V": 4.16}, {"member": "3", "note": "[Al's share of the crystal] + 3 H₂O → Al(OH)₃ + 3 HF. Its own record lists a doubt.", "r²SCAN+rVV10": 4.88, "HSE06-D3(BJ)": 4.52, "rev-vdW-DF2": 4.24, "RPBE": 3.28, "ωB97M-V": 4.65}], "agreement": {"margin": 0.03, "all methods but RPBE": {"on_each_member's_sign": {"agree": 3, "disagree": 0}, "on_each_pair's_order": {"agree": 3, "disagree": 0}}, "all methods": {"on_each_member's_sign": {"agree": 3, "disagree": 0}, "on_each_pair's_order": {"agree": 3, "disagree": 0}}, "HSE06-D3(BJ) against r²SCAN+rVV10": {"on_each_member's_sign": {"agree": 3, "disagree": 0}, "on_each_pair's_order": {"agree": 3, "disagree": 0}, "mean_difference": -0.34, "mean_absolute_difference_as_percent_of_the_mean_size": 7.8, "mean_absolute_difference_in_changes_between_members_as_percent_of_their_mean_size": 4.0}, "rev-vdW-DF2 against r²SCAN+rVV10": {"on_each_member's_sign": {"agree": 3, "disagree": 0}, "on_each_pair's_order": {"agree": 3, "disagree": 0}, "mean_difference": -0.627, "mean_absolute_difference_as_percent_of_the_mean_size": 14.3, "mean_absolute_difference_in_changes_between_members_as_percent_of_their_mean_size": 3.0}, "ωB97M-V against r²SCAN+rVV10": {"on_each_member's_sign": {"agree": 3, "disagree": 0}, "on_each_pair's_order": {"agree": 3, "disagree": 0}, "mean_difference": -0.21, "mean_absolute_difference_as_percent_of_the_mean_size": 4.8, "mean_absolute_difference_in_changes_between_members_as_percent_of_their_mean_size": 4.0}, "RPBE against r²SCAN+rVV10": {"on_each_member's_sign": {"agree": 3, "disagree": 0}, "on_each_pair's_order": {"agree": 3, "disagree": 0}, "mean_difference": -1.61, "mean_absolute_difference_as_percent_of_the_mean_size": 36.7, "mean_absolute_difference_in_changes_between_members_as_percent_of_their_mean_size": 1.0}}}]}